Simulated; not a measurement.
{"formula": "C28H22Cl4O4", "space_group": "P-1", "property": "band gap", "method": {"name": "HSE06, without phonons or spin–orbit coupling, but for the values that name the coupling", "program": "dft", "known_error": ""}, "notes": ["Coordinates of k are in the reciprocal axes of the conventional cell."], "structure": {"cell": {"a": 7.565, "b": 8.628, "c": 10.164, "alpha": 97.81, "beta": 103.65, "gamma": 114.59}, "sites": [["C", "2i", 0.0042, 0.2584, 0.4044], ["C", "2i", 0.0145, 0.1291, 0.1726], ["C", "2i", 0.0366, 0.0146, 0.9427], ["C", "2i", 0.0561, 0.8927, 0.7163], ["C", "2i", 0.1616, 0.1892, 0.9344], ["C", "2i", 0.1906, 0.0706, 0.7129], ["C", "2i", 0.2349, 0.2191, 0.8256], ["C", "2i", 0.2647, 0.7916, 0.1793], ["C", "2i", 0.3073, 0.9329, 0.2899], ["C", "2i", 0.3373, 0.8157, 0.0677], ["C", "2i", 0.3558, 0.3997, 0.8118], ["C", "2i", 0.437, 0.1025, 0.2824], ["C", "2i", 0.4624, 0.9861, 0.0598], ["C", "2i", 0.4872, 0.8718, 0.8283], ["H", "2i", 0.0901, 0.2431, 0.5001], ["H", "2i", 0.1007, 0.3837, 0.3872], ["H", "2i", 0.1168, 0.2622, 0.1739], ["H", "2i", 0.1297, 0.7372, 0.5761], ["H", "2i", 0.1964, 0.3027, 0.0156], ["H", "2i", 0.2575, 0.9941, 0.4702], ["H", "2i", 0.2696, 0.4214, 0.7198], ["H", "2i", 0.294, 0.6993, 0.9868], ["H", "2i", 0.3898, 0.5002, 0.9046], ["H", "2i", 0.3876, 0.7374, 0.8254], ["H", "2i", 0.4992, 0.4161, 0.7945], ["O", "2i", 0.2221, 0.8955, 0.388], ["O", "2i", 0.2663, 0.1008, 0.6166], ["Cl", "2i", 0.1155, 0.5798, 0.1882], ["Cl", "2i", 0.4988, 0.7172, 0.5837]], "relaxed_in": "r²SCAN+rVV10", "starting_structure": "a measured one from the Crystallography Open Database"}, "values": {"band_gap_eV": 1.24, "gap_type": "indirect", "valence_top_at": "zone-boundary point k = (0.5, 0, −0.5)", "conduction_bottom_at": "zone-boundary point k = (0.5, −0.5, 0)", "least_direct_gap_eV": 1.31, "least_direct_gap_at": "zone-boundary point k = (0.5, 0, 0)", "band_gap_with_spin_orbit_eV": 1.24}, "ground_state": {"method": "r²SCAN+rVV10", "program": "dft", "energy_above_hull_meV_per_atom": 214, "band_gap_eV": 0.82, "magnetic_order": "none"}, "notes_on_the_results": {"notes": ["Spin–orbit coupling doesn't change the gap in r²SCAN on this structure, and so is taken not to change HSE06's."]}, "run_times": {"this_property": ["HSE06 single point with band energies (58 atoms, 24 k-points, bands at 5 k-points): 68 s on 32 vCPUs (Intel Xeon).", "r²SCAN single point, 2 runs (58 atoms): 10 s (18 k-points) and 41 s (75 k-points) on 16 vCPUs (Intel Xeon).", "r²SCAN single point with band energies, 3 runs (58 atoms, 48 k-points): from 25 s (bands at 156 k-points) to 45 s (bands at 68 k-points) on 16 vCPUs, summing to 1.8 min.", "r²SCAN+SOC single point with band energies (58 atoms, 36 k-points, with a search for the band edges over many further k-points): 68 s on 16 vCPUs (Intel Xeon).", "Together these used 97 vCPU-minutes.", "Of these, the runs added for a study of the band edges with spin–orbit coupling (methods run: r²SCAN, r²SCAN+SOC) used 61 vCPU-minutes.", "A calculation may also rest on runs that weren't added for it."]}}